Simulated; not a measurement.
{"formula": "Ba3Ga3NbSi2O14", "space_group": "P321", "property": "lattice thermal conductivity", "of": {"temperature_K": 300}, "method": {"name": "the phonons' Boltzmann equation with three-phonon, four-phonon and isotope scattering, and wave-like tunnelling between branches, on forces from r²SCAN", "program": "The DFT code, phono3py 4.13 and FourPhonon 1.3, with our own scripts for the force constants", "known_error": "In our test of r²SCAN near 300 K on 44 crystals that are bonded in three dimensions, it lay typically 13% above single crystals' measured values and 50% above polycrystals', and one in ten was off by a factor of 2."}, "notes": ["The crystal is taken as perfectly ordered, and any mixing of its elements on one kind of site, as in a solid solution, would usually lower the conductivity, and greatly if their masses differ widely.", "The conductivity is a mean over directions, for the perfect lattice as it is at 0 K, whether or not that survives to this temperature.", "The force constants were fitted to the forces in 62 randomly displaced supercells, with Born charges found by perturbation theory with r²SCAN.", "The strongest bonds set the cubic forces' share, which says little of a loosely held atom.", "The carriers' medians are weighted by the heat that each mode carries, and that of the free path needn't be the product of the other two. These medians follow whichever modes still carry the heat, so more scattering can raise them.", "Branches are counted from the lowest at each wavevector.", "The phonons' mesh has 225 wavevectors, and a listed mode's share of the heat is that of all its equivalent wavevectors together. The modes nearest Γ also stand for the longer waves that the mesh misses, so their shares, and those of the lowest frequencies, depend on the mesh.", "Tunnelling between branches is in the conductivity, and is left out of the shares of the heat and of the medians.", "The grains' walls are taken to scatter every phonon. The values by axis within one grain have the bulk crystal's tunnelling.", "An element's sites are numbered in the order in which the structure lists them.", "Wavevectors q are in the reciprocal axes of the conventional cell.", "The remaining notes are on the crystal's structure and ground state.", "In a wide-gap oxide of Ti, V, Nb, Ta, Mo or W, the gap in r²SCAN is typically 0 to 15% below the measured edge of absorption, by our tests."], "structure": {"cell": {"a": 8.537, "c": 5.2}, "sites": [["Ba", "3e", 0.4305, 0, 0], ["Ga", "3f", 0.7438, 0, 0.5], ["Nb", "1a", 0, 0, 0], ["Si", "2d", "1/3", "2/3", 0.4805], ["O", "2d", "1/3", "2/3", 0.7872], ["O", "6g", 0.1096, 0.8925, 0.7737], ["O", "6g", 0.1758, 0.701, 0.3549]], "relaxed_in": "r²SCAN", "starting_structure": "a calculated one from the Materials Project"}, "values": {"conductivity_W_per_m_K": 2.7, "conductivity_by_axis_W_per_m_K": {"a": 2.4, "b": 2.4, "c": 3.5}, "isotopically_pure_conductivity_W_per_m_K": 2.7, "conductivity_in_100_nm_grains_W_per_m_K": 2.0, "conductivity_by_axis_within_one_100_nm_grain_W_per_m_K": {"a": 1.7, "b": 1.7, "c": 2.6}, "frequency_below_which_heat_is_carried_in_100_nm_grains_cm-1": {"50%": 53, "90%": 212}, "percent_of_heat_by_the_lowest_three_branches_in_100_nm_grains": 71, "lattice_thermal_diffusivity_mm2_per_s": 1.3, "isochoric_heat_capacity_MJ_per_m3_K": 2.14, "heat_carriers": {"median_free_path_nm": 35, "median_speed_km_per_s": 2.6, "median_lifetime_ps": 13, "percent_of_heat_capacity_that_carries_half_the_heat": 0.59}, "frequency_below_which_heat_is_carried_cm-1": {"50%": 46, "90%": 159}, "percent_of_heat_by_frequency_cm-1": {"0 to 50": 59, "50 to 75": 22, "75 to 100": 3, "100 to 125": 3, "125 to 150": 3, "150 to 175": 2, "175 to 200": 1, "200 to 225": 1, "225 to 250": 2, "over 250": 4}, "percent_of_heat_by_branch": {"1": 29, "2": 29, "3": 21, "4": 1, "5": 1, "6": 1, "7 to 69": 17}, "modes_that_carry_the_most_heat": [{"branch": 1, "at": "q = (1/5, 0, 0)", "equivalent_wavevectors": 6, "frequency_cm-1": 26, "speed_km_per_s": 2.7, "lifetime_ps": 39, "percent_of_heat": 8.1}, {"branch": 3, "at": "q = (1/5, 0, 0)", "equivalent_wavevectors": 6, "frequency_cm-1": 47, "speed_km_per_s": 4.6, "lifetime_ps": 14, "percent_of_heat": 7.9}, {"branch": 2, "at": "q = (1/5, 0, 0)", "equivalent_wavevectors": 6, "frequency_cm-1": 29, "speed_km_per_s": 3.1, "lifetime_ps": 22, "percent_of_heat": 5.8}, {"branch": 2, "at": "q = (0, 1/5, 1/9)", "equivalent_wavevectors": 6, "frequency_cm-1": 33, "speed_km_per_s": 2.8, "lifetime_ps": 27, "percent_of_heat": 4.5}, {"branch": 3, "at": "q = (0, 0, 1/9)", "equivalent_wavevectors": 2, "frequency_cm-1": 41, "speed_km_per_s": 5.5, "lifetime_ps": 20, "percent_of_heat": 4.4}, {"branch": 1, "at": "q = (1/5, 0, 1/9)", "equivalent_wavevectors": 6, "frequency_cm-1": 32, "speed_km_per_s": 2.6, "lifetime_ps": 29, "percent_of_heat": 4.3}, {"branch": 1, "at": "q = (0, 1/5, 1/9)", "equivalent_wavevectors": 6, "frequency_cm-1": 31, "speed_km_per_s": 2.4, "lifetime_ps": 27, "percent_of_heat": 3.6}, {"branch": 3, "at": "q = (0, 1/5, 1/9)", "equivalent_wavevectors": 6, "frequency_cm-1": 63, "speed_km_per_s": 4.6, "lifetime_ps": 7.5, "percent_of_heat": 3.5}], "heat_capacity_weighted_anharmonic_linewidth_percent_of_frequency": 2.6, "cubic_forces_at_classical_thermal_displacements_percent_of_harmonic": 16, "four_phonon_percent_of_heat_carrying_phonons_scattering": 9, "tunnelling_percent_of_conductivity": 14}, "ground_state": {"method": "r²SCAN", "program": "dft", "energy_above_hull_meV_per_atom": 0, "magnetic_order": "none"}, "notes_on_the_results": {"notes": ["The conductivity would be 10% higher without four-phonon scattering, and unchanged in the relaxation-time approximation.", "Our own correction for the longest sound waves, which phono3py's mesh samples poorly, gives 18% of the conductivity.", "Tunnelling isn't calculated again for the mean values without four-phonon scattering, with one isotope of each element and in grains, but is held at 0.39 W/(m K).", "By the fitted force constants, the lowest optical mode at Γ is 82 cm⁻¹, with 61% of its kinetic energy on O (58% on O3), 25% on Ba and 11% on Ga; and the lowest mode of the waves that double the cell, at M, is 55 cm⁻¹, with 35% of its kinetic energy on O (25% on O2), 28% on Ba, 17% on Nb and 16% on Ga.", "A separate calculation of its harmonic spectrum, by frozen waves, found no imaginary mode at its own wavevectors."]}, "run_times": {"this_property": ["Drawing of randomly displaced supercells: 2 s on 4 vCPUs (AMD EPYC).", "r²SCAN single point, 65 runs: from 16 s (69 atoms, 4 k-points) to 7.5 min (115 atoms, 2×2×2 k-mesh) on 4 vCPUs, summing to 57 min.", "r²SCAN single point (115 atoms, 2 k-points): 7 s on 16 vCPUs (AMD EPYC 9R45).", "r²SCAN DFPT permittivity and Born charges with their ground state (23 atoms, 36 k-points, further k-points of its own for the field's response): 52 s on 4 vCPUs (AMD EPYC 9R45).", "phono3py and FourPhonon, phonon Boltzmann transport with three-phonon scattering and randomly sampled four-phonon processes, after a fit of force constants to given forces (23 atoms, 225 three-phonon q-points): 3.4 min on 16 vCPUs (AMD EPYC).", "Together these used 4.8 vCPU-hours."]}}